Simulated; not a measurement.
{"title": "Selective deposition: Hf(OiPr)₄ [tetraisopropoxohafnium] on a layer of the inhibitor Hacac [acetylacetone (enol)] on bare W(110)", "layer": {"each_molecule_binds_by": "Hacac → C₅H₇O₂* + ½ H₂", "molecules_in_the_full_cell": 4, "molecules_per_nm2": 2.7, "note": "The layer is taken as given here, whether or not it would form and last at a process's temperature."}, "notation": "A star marks what is bound to the surface, and an inhibitor's group is written as its formula in square brackets.", "series": [{"series": "Selective deposition: Hf(OiPr)₄ [tetraisopropoxohafnium] on a layer of Hacac [acetylacetone (enol)] on each surface", "what_changes": "the surface"}, {"series": "Selective deposition: each precursor on a layer of Hacac [acetylacetone (enol)] on bare W(110)", "what_changes": "the precursor"}, {"series": "Selective deposition: Hf(OiPr)₄ [tetraisopropoxohafnium] on a layer of each inhibitor on bare W(110)", "what_changes": "the inhibitor"}], "method": {"slab": "The slab was cut from the bulk crystal, with 4 atomic layers. The lowest 2 are held at the bulk's places. Its pattern was then repeated in a wider cell. Learned potentials proposed the layer's packing. For this record DFT relaxed all but the 42 held atoms of the slab's 140 (W₈₄C₂₀H₂₈O₈), in a periodic cell of 12.94 by 12.94 Å at 118° (1.48 nm²) that is 32.5 Å high. Those atoms and that height are the full layer's.", "dft": "Plane-wave PAW DFT, with a cutoff of 540 eV (around which the plane waves fade out), a 2×2 mesh of k-points shifted from Γ by 0.5 and 0.5 of a step, Gaussian smearing of 0.2 eV and a dipole correction. Each gas is one molecule in a box, at the same cutoff. Structures were converged on r²SCAN+rVV10's own forces, to 0.05 eV/Å, or at worst 0.1, unless a doubt says otherwise, by our optimiser, in which a learned potential only chooses the next point. Each energy is then a single point with a search for lower electronic states, magnetic ones included. The values in optB88-vdW and rev-vdW-DF2 are such single points on r²SCAN+rVV10's structures, and not those methods' own minima or saddles.", "search": "The structures were proposed by the potential PET-MAD (PET-MAD-S 1.6, learned from r²SCAN without spin), with D3(BJ) added. For binding, the whole precursor was dropped on the layer from up to 32 starts, and the lowest were briefly annealed with the layer. A reaction's own start counts as bound too, unless the potential's way in to it has a hump that would hinder it. A lower start behind such a hump is noted, or listed as a reaction if it binds by over 1.8 eV. Each search's energies count from the lowest, in DFT, of a few forms of the layer alone, among them any lower one that it had itself made. These reactions were searched, unless a note says otherwise: the sort that is fastest on the clean face and up to two others, at the roomiest places that the layer leaves, and the likeliest of a few sorts of attack on the inhibitor. For each, the precursor was lowered into the layer from up to 32 starts, held with its bonds half made, and annealed. The lowest structures were climbed to saddles, or scanned along those bonds. Where the top was low, the precursor was also drawn back out by stages, to look for a higher point on its way in. DFT then converged the best path's top and its products, but didn't follow the path between them. A saddle has a negative curvature in DFT along the reacting bonds, and may have soft unstable motions besides. Where none was reached, the top is a structure that springs held, without the springs' energy, which can lie above or below the true saddle. Where the way in has a top too, the values are for the one whose free energy at 500 K is estimated to be higher, and each rate takes whichever is higher by its own method and temperature. A second learned potential also annealed some of the best structures, and its structure is used where DFT found that clearly lower. A lower pose or path, or another reaction altogether, may exist.", "warnings": "The optimiser's points go through the program's interface for dynamics, which can warn of a trajectory's energy whenever the search jumps to an unrelated structure. A real change of electronic state at a given structure shows against its single point, and is then listed as a doubt.", "states": "All of these are r²SCAN+rVV10's, unless a key names another method. An atom's number is its place in the cell, and a bonded neighbour is any atom within about 1.3 times the sum of the covalent radii, which at a saddle can be a mere contact. Energies count from the surface before the step, with any arriving gas far away. The dipole is the whole cell's, and is positive where its positive end is on top. The room above a site is the mean distance to the inhibitors' nearest heavy atom from points 1.5, 3 and 4.5 Å above it, each counted up to 6 Å. Positions are those of the precursor and the atoms that hold it, with the vacuum along +z.", "rates": "Rates are by transition-state theory, from each named method's energies on r²SCAN+rVV10's structures, with a value for each temperature. The spread is the range of the methods' logarithms. rev-vdW-DF2 and optB88-vdW are close kin, so their agreement shows little. Gases are ideal, with their translation, rigid rotation, symmetry number and spin. Estimated vibrations come from a rule of ours, which turns a gas's rigid motions into soft vibrations and is fitted to calculated ones, so their prefactors are only typical ones. On 919 calculated states, most of them outside that fit, it misses the free energy's thermal part by 12% on average (about 13-fold in a rate at 280 °C), and by far more with bulky ligands, so it's shifted to match a like calculated state where there is one. For a bulky precursor that is bonded or reacting on an insulator's layer, that shift instead comes from fits of ours to how tightly its structure is held, made on about 4,000 calculated states. With each face left out in turn, they miss those states' thermal part by 5% on average (about threefold in a rate at 250 °C). They're less sure in the most crowded states, and at a top that is no saddle. On a conductor's layer the same fits are used, and are less sure, since they were made on insulators. They're corrected there by half of their mean miss on the clean face, for that precursor or else for others. Every site is taken to cover 0.2 nm², to match the calculated one, to ignore its neighbours and to trap each molecule that strikes it while it's empty. Desorption follows from that by detailed balance. “At once” marks a constant over kT/h, about 10¹³ s⁻¹, where this theory fails and no spread is given. A reaction's rate is how fast an unreacted site is converted for good, if that were its only reaction. A product can fall back until its by-product leaves, or until a further step uses it up, which is assumed to take a second. Only the time that a site spends unreacted is counted, so a rate can exceed that step's. An H atom that splits off an arriving molecule on a metal is assumed not to return. The rate includes the wait for a molecule, so it can't exceed the collisions, and methods that all reach that limit may still differ on the barrier. Tunnelling, other conformers and a weakly bound molecule's free gliding are left out, so the spread isn't the whole error. These are single steps on an ideal face, and not rates of growth."}, "known_errors": ["This method's transition states missed our check against measurements: r²SCAN+rVV10 put 18 of 19, mostly of small molecules on silicon and metals, lower against the gas than experiments do, and was off by 0.38 eV on average (76% of their mean size, or 3.7 decades in a rate at 250 °C), and rev-vdW-DF2 by 0.30 eV (59%). A second check judged r²SCAN+rVV10's mean errors by pass marks that we fixed beforehand. Its measurements are mostly of small molecules, and its desorptions mostly of weakly bound ones, near 200 K. The 55 free-energy barriers to desorption from metals were 22% off, mostly too high, which passes, but is no better than guessing one value for all (rev-vdW-DF2 was 30% off, mostly too low, and misses). Without Au and Ag r²SCAN+rVV10's error is 32%, which would miss. The 31 on bare oxides and graphite were 18% off, which passes (rev-vdW-DF2 was 29% off, and misses). The 20 prefactors of desorption were 1.5 decades off, mostly too high, which only just passes, but is no better than guessing one value for all. The 16 free-energy barriers to a first reaction on metals were 26% off, mostly too low, which misses (rev-vdW-DF2 was 26% off, mostly too low, and misses). The 14 free-energy barriers to a layer's decomposition on metals were 51% off, mostly too high, which misses, and is no better than guessing one value for all (rev-vdW-DF2 was 50% off, and misses). The worst was four times too high, in a perfect layer that left its fragments no free site, and 3 more layers gave no value. The 10 chances that a precursor reacts at a collision were 4.2 decades off, too high in 8, which misses, and is no better than guessing one value for all (rev-vdW-DF2 was 4.0 decades off, too high in 8, and misses). About half of those references are our estimates from the dose that saturates a face, whereas the calculation is for its best site. The 12 chances that H₂ or CH₄ reacts at a collision with a metal were 1.6 decades off, too high in 12, which passes (rev-vdW-DF2 was 1.0 decades off, too high in 10, and passes). The 43 full layers' densities were 27% off, which misses. On metals the outcome was right for 42 of 43 molecules that react on heating, and 18 of 27 that leave whole, which misses. Another 5 of its slowest cases hadn't ended. No rate was checked for a precursor of Mo, Ru or Hf, on a native oxide, or for any precursor on a layer.", "The layer is one packing in a small periodic cell, on an ideal slab, and a missing molecule repeats in every cell. A real layer has a range of gaps, and boundaries and dirt, and can spread aside to make room. A co-reactant can also change it, as by hydrolysing a silane's remaining ligands. So these numbers don't say whether a real film grows. No barrier in a layer has been checked against a measurement.", "Forty cases on layers were searched again, from another seed and with twice the effort. In r²SCAN+rVV10, 76 bound states moved by 0.06 eV on average (5% of the binding), and three were lower by 0.2 to 0.9 eV. 126 reactions' tops moved by 0.15 eV (13% of their mean distance from the gas's level): 12 were lower by 0.2 to 1.3 eV, and 14 higher by 0.2 to 1.0. So the fastest rate at 250 °C moved over a hundredfold on 17 of 75 faces. Both searches share their potentials and their rules for sites, and can miss the same path.", "Outside the rates, energies are electronic ones, extrapolated to no smearing, with no zero-point, thermal or entropy terms and no spin–orbit coupling. They hold for this slab and coverage, and the slab's size wasn't varied for this case.", "These are calculated steps on ideal slabs, and no forecast of whether or where a film grows, even where the methods agree. A rule that we built on such steps called 22 of 50 published cases of selective deposition rightly (44%), where always saying “no selectivity” gets 25."], "on_the_full_layer": {"the_layer_alone": {"room_above_the_roomiest_site_Å": 2.2, "work_function_eV": 3.41, "dipole_e_Å": 1.35}, "binding": {"value": {"quantity": "adsorption energy of the whole precursor, which is negative where it binds", "eV": {"r²SCAN+rVV10": -0.92, "optB88-vdW": -1.15, "rev-vdW-DF2": -0.75}, "agreement": "The slab's 3 methods with dispersion agree on the sign, and span 0.40 eV, or 43% of r²SCAN+rVV10's value."}, "held_by": "no bond or hydrogen bond, going by distances", "shortest_distances_Å": {"its H to an inhibitor's H": 2.21}, "height_of_its_Hf_above_the_undisturbed_layer's_highest_heavy_atom_Å": 3.3, "bader_charge_of_the_bound_molecule_e": 0.0}, "reactions": [{"sort": "scission of its Hf–OiPr bond", "equation": "Hf(OiPr)₄ → Hf(OiPr)₃* + OiPr*", "outcome": "DFT converged a saddle. On the way in between the inhibitors, the potential found no hump that lay above both its own top of the reaction and a level 1.1 eV under the gas.", "doubts": ["Some of these results are doubtful; see the notes after them."], "values": [{"quantity": "energy of the saddle, from the layer and the gas apart", "eV": {"r²SCAN+rVV10": 1.96, "optB88-vdW": 1.87, "rev-vdW-DF2": 2.34}, "agreement": "The slab's 3 methods with dispersion agree on the sign, and span 0.47 eV, or 24% of r²SCAN+rVV10's value."}, {"quantity": "barrier, from the bound precursor to the saddle", "eV": {"r²SCAN+rVV10": 2.88, "optB88-vdW": 3.02, "rev-vdW-DF2": 3.09}, "agreement": "The slab's 3 methods with dispersion span 0.21 eV, or 7% of r²SCAN+rVV10's value."}, {"quantity": "that top less the same reaction's on the clean face, each from its own reactants apart, in its own cell and at its own best site, which needn't be the same one", "eV": {"r²SCAN+rVV10": 5.44, "optB88-vdW": 4.93, "rev-vdW-DF2": 5.24}, "agreement": "The slab's 3 methods with dispersion agree on the sign, and span 0.51 eV, or 9% of r²SCAN+rVV10's value."}, {"quantity": "reaction energy with all the products on the surface, from the layer and the gas apart", "eV": {"r²SCAN+rVV10": 1.03, "optB88-vdW": 0.76, "rev-vdW-DF2": 1.28}, "agreement": "The slab's 3 methods with dispersion agree on the sign, and span 0.52 eV, or 50% of r²SCAN+rVV10's value."}], "states": [{"state": "the reaction's top", "energy_eV": 1.96, "lengths_Å": {"Hf141–O156": 2.78, "Hf141–W71": 4.39, "O156–W66": 2.47}, "height_of_its_Hf_above_the_undisturbed_layer's_highest_heavy_atom_Å": 0.8, "bonded_neighbours_Å": {"W66": "O156 2.47, 10 W at 2.68 to 3.26", "W71": "10 W at 2.65 to 3.21", "Hf141": "O178 1.92, O167 1.94, O145 1.96, O133 2.14, C132 2.58, C131 2.77", "O156": "C154 1.44, W66 2.47"}, "bader_charges_e": {"W66": 0.29, "W71": 0.05, "Hf141": 2.64, "O156": -1.19}, "work_function_eV": 3.12, "dipole_e_Å": 1.58}, {"state": "the products on the surface", "energy_eV": 1.03, "lengths_Å": {"Hf141–O156": 4.72, "Hf141–W71": 5.28, "O156–W66": 1.88}, "height_of_its_Hf_above_the_undisturbed_layer's_highest_heavy_atom_Å": 1.4, "bonded_neighbours_Å": {"W66": "O156 1.88, 10 W at 2.71 to 3.43", "W71": "10 W at 2.61 to 3.18", "Hf141": "O167 1.91, O145 1.93, O178 1.93, O133 1.98", "O156": "C154 1.44, W66 1.88"}, "bader_charges_e": {"W66": 0.57, "W71": 0.01, "Hf141": 2.62, "O156": -1.12}, "work_function_eV": 2.92, "dipole_e_Å": 1.75}], "notes_on_the_results": {"doubts": ["Its saddle wasn't followed down to the reactants and the products."]}}, {"sort": "scission of one of its C–H bonds", "equation": "Hf(OiPr)₄ → C₁₂H₂₇HfO₄* + H*, by C–H scission", "outcome": "DFT converged a saddle, which in the learned potential leads from the whole precursor to the products. On the way in between the inhibitors, the potential found no hump that lay above both its own top of the reaction and a level 1.1 eV under the gas.", "values": [{"quantity": "energy of the saddle, from the layer and the gas apart", "eV": {"r²SCAN+rVV10": 1.29, "optB88-vdW": 1.25, "rev-vdW-DF2": 1.53}, "agreement": "The slab's 3 methods with dispersion agree on the sign, and span 0.28 eV, or 22% of r²SCAN+rVV10's value."}, {"quantity": "barrier, from the bound precursor to the saddle", "eV": {"r²SCAN+rVV10": 2.21, "optB88-vdW": 2.4, "rev-vdW-DF2": 2.28}, "agreement": "The slab's 3 methods with dispersion span 0.19 eV, or 9% of r²SCAN+rVV10's value."}, {"quantity": "that top less the same reaction's on the clean face, each from its own reactants apart, in its own cell and at its own best site, which needn't be the same one", "eV": {"r²SCAN+rVV10": 4.64, "optB88-vdW": 4.11, "rev-vdW-DF2": 4.3}, "agreement": "The slab's 3 methods with dispersion agree on the sign, and span 0.53 eV, or 11% of r²SCAN+rVV10's value."}, {"quantity": "reaction energy with all the products on the surface, from the layer and the gas apart", "eV": {"r²SCAN+rVV10": 0.47, "optB88-vdW": 0.59, "rev-vdW-DF2": 0.84}, "agreement": "The slab's 3 methods with dispersion agree on the sign, and span 0.37 eV, or 79% of r²SCAN+rVV10's value."}], "states": [{"state": "the reaction's top", "energy_eV": 1.29, "lengths_Å": {"C164–H169": 1.61, "H169–W66": 1.8, "C164–W66": 2.4}, "height_of_its_Hf_above_the_undisturbed_layer's_highest_heavy_atom_Å": 2.7, "bonded_neighbours_Å": {"W66": "H169 1.80, C164 2.40, 10 W at 2.65 to 3.22", "C164": "H168 1.08, H170 1.08, C165 1.54, W66 2.40", "H169": "W66 1.80, W82 2.04"}, "bader_charges_e": {"W66": 0.38, "C164": -0.26, "H169": -0.22}, "work_function_eV": 3.02, "dipole_e_Å": 1.66}, {"state": "the products on the surface", "energy_eV": 0.47, "lengths_Å": {"C164–H169": 2.55, "H169–W66": 2.02, "C164–W66": 2.38}, "height_of_its_Hf_above_the_undisturbed_layer's_highest_heavy_atom_Å": 2.2, "bonded_neighbours_Å": {"W66": "H169 2.02, H168 2.06, C164 2.38, 10 W at 2.66 to 3.16", "C164": "H170 1.10, H168 1.13, C165 1.57, W66 2.38, W82 2.41", "H169": "W71 1.88, W65 2.00, W66 2.02"}, "bader_charges_e": {"W66": 0.35, "C164": -0.43, "H169": -0.46}, "work_function_eV": 2.92, "dipole_e_Å": 1.74}], "positions_Å": {"the reaction's top": "W66 -0.55 8.07 12.76; W82 -0.39 5.43 12.64; Hf141 1.41 6.43 18.75; C142 -0.75 2.81 18.24; C143 0.45 3.29 19.03; C144 0.27 3.09 20.53; O145 0.69 4.65 18.76; H146 -0.92 1.75 18.42; H147 -1.65 3.36 18.55; H148 -0.61 2.96 17.17; H149 1.34 2.72 18.70; H150 -0.61 3.65 20.87; H151 0.12 2.04 20.77; H152 1.14 3.46 21.07; C153 5.19 7.92 18.99; C154 4.71 6.49 19.12; C155 5.48 5.54 18.21; O156 3.33 6.41 18.82; H157 4.59 8.58 19.62; H158 6.23 8.01 19.29; H159 5.10 8.27 17.96; H160 4.84 6.17 20.16; H161 5.15 4.51 18.37; H162 5.31 5.79 17.16; H163 6.55 5.59 18.41; C164 -0.49 8.08 15.16; C165 -0.44 7.14 16.38; C166 -1.55 7.51 17.36; O167 0.80 7.25 17.08; H168 0.46 8.60 15.11; H169 -0.50 6.87 14.09; H170 -1.30 8.79 15.27; H171 -0.52 6.09 16.08; H172 -1.31 8.48 17.79; H173 -1.62 6.78 18.17; H174 -2.53 7.59 16.87; C175 -0.60 9.32 20.82; C176 0.02 8.01 21.30; C177 -1.02 7.05 21.84; O178 0.72 7.40 20.25; H179 0.16 9.96 20.38; H180 -1.36 9.11 20.06; H181 -1.07 9.85 21.64; H182 0.74 8.24 22.09; H183 -0.55 6.13 22.18; H184 -1.56 7.50 22.68; H185 -1.75 6.81 21.06"}}, {"sort": "an attack at the O that anchors the inhibitor, with a ligand going to the face's W", "equation": "[C₅H₇O₂]* + Hf(OiPr)₄ → OiPr* + [C₅H₇O₂]Hf(OiPr)₃*", "outcome": "Its products didn't keep their bonds as DFT relaxed them."}], "rates": {"celsius": [150, 250, 350], "gas_pressure_Pa": 10, "log10_collisions_with_a_site_per_second": [4.1, 4.1, 4.0], "the_whole_molecule": {"vibrations": "estimated", "entropy_of_adsorption_J_per_mol_K_at_250_C_and_1_bar": -230, "desorption": {"log10_prefactor_per_second_at_250_C": 19.9, "arrhenius_activation_energy_eV_at_250_C": {"r²SCAN+rVV10": 0.81, "optB88-vdW": 1.04}, "log10_rate_constant_per_second": {"r²SCAN+rVV10": [10.2, 12.1, "at once"], "rev-vdW-DF2": [12.2, "at once", "at once"], "optB88-vdW": [7.5, 9.9, 11.5], "spread": [4.7, null, null]}}, "log10_share_of_sites_taken_if_it_did_not_react": {"r²SCAN+rVV10": [-6.1, -8.0, -9.3], "rev-vdW-DF2": [-8.1, -9.6, -10.7], "optB88-vdW": [-3.4, -5.8, -7.5], "spread": [4.7, 3.8, 3.2]}}, "reactions": [{"equation": "Hf(OiPr)₄ → Hf(OiPr)₃* + OiPr*", "note": "By r²SCAN+rVV10 at 250 °C its product mostly falls back, so its rate rests on the assumed further step, and would be higher if that is quicker.", "vibrations": "estimated", "over_its_transition_state_from_the_bound_molecule": {"log10_prefactor_per_second_at_250_C": 7.9, "log10_rate_constant_per_second": {"r²SCAN+rVV10": [-25.8, -19.4, -15.0], "rev-vdW-DF2": [-28.3, -21.3, -16.6], "optB88-vdW": [-27.5, -20.7, -16.1], "spread": [2.5, 1.9, 1.6]}}, "log10_rate_per_site_per_second_if_it_were_the_only_reaction": {"r²SCAN+rVV10": [-32.1, -29.3, -27.6], "rev-vdW-DF2": [-36.4, -31.8, -29.7], "optB88-vdW": [-30.9, -26.9, -25.5], "spread": [5.5, 4.9, 4.2]}}, {"equation": "Hf(OiPr)₄ → C₁₂H₂₇HfO₄* + H*, by C–H scission", "note": "By r²SCAN+rVV10 at 150 °C its H could return within a second, so its rate holds only if that H is carried off.", "vibrations": "estimated", "over_its_transition_state_from_the_bound_molecule": {"log10_prefactor_per_second_at_250_C": 10.2, "arrhenius_activation_energy_eV_at_250_C": {"r²SCAN+rVV10": 2.03, "rev-vdW-DF2": 2.11, "optB88-vdW": 2.22}, "log10_rate_constant_per_second": {"r²SCAN+rVV10": [-14.0, -9.4, -6.3], "rev-vdW-DF2": [-14.9, -10.1, -6.8], "optB88-vdW": [-16.2, -11.2, -7.8], "spread": [2.2, 1.8, 1.5]}}, "log10_reverse_rate_constant_per_second": {"r²SCAN+rVV10": [3.7, 5.5, 6.8], "rev-vdW-DF2": [5.3, 6.8, 7.8], "optB88-vdW": [5.6, 7.1, 8.1], "spread": [1.9, 1.6, 1.3]}, "log10_chance_that_a_colliding_molecule_reacts_before_it_leaves": {"r²SCAN+rVV10": [-24.2, -21.5, -19.5], "rev-vdW-DF2": [-27.1, -23.8, -21.5], "optB88-vdW": [-23.7, -21.1, -19.2], "spread": [3.4, 2.7, 2.3]}, "log10_rate_per_site_per_second_if_it_were_the_only_reaction": {"r²SCAN+rVV10": [-20.1, -17.4, -15.5], "rev-vdW-DF2": [-23.0, -19.7, -17.5], "optB88-vdW": [-19.6, -17.0, -15.2], "spread": [3.4, 2.7, 2.3]}}]}}, "on_the_layer_with_one_molecule_missing": {"the_layer_alone": {"room_above_the_roomiest_site_Å": 3.9, "work_function_eV": 3.65, "dipole_e_Å": 1.14}, "binding": {"value": {"quantity": "adsorption energy of the whole precursor, which is negative where it binds", "eV": {"r²SCAN+rVV10": -1.38, "optB88-vdW": -1.42, "rev-vdW-DF2": -0.94}, "agreement": "The slab's 3 methods with dispersion agree on the sign, and span 0.48 eV, or 35% of r²SCAN+rVV10's value."}, "held_by": "bonding of its Hf to an inhibitor's O and bonding of its O to the face's W", "shortest_distances_Å": {"its O to the face's W": 2.12, "its Hf to an inhibitor's O": 2.14}, "height_of_its_Hf_above_the_undisturbed_layer's_highest_heavy_atom_Å": 0.4, "bader_charge_of_the_bound_molecule_e": 0.01}, "reactions": [{"sort": "scission of its Hf–OiPr bond", "equation": "Hf(OiPr)₄ → Hf(OiPr)₃* + OiPr*"}], "not_searched": ["No further reaction was searched, since in the learned potential the precursor reacts freely with the face itself."], "rates": {"celsius": [150, 250, 350], "gas_pressure_Pa": 10, "log10_collisions_with_a_site_per_second": [4.1, 4.1, 4.0], "the_whole_molecule": {"vibrations": "estimated", "entropy_of_adsorption_J_per_mol_K_at_250_C_and_1_bar": -308, "desorption": {"log10_prefactor_per_second_at_250_C": 23.9, "arrhenius_activation_energy_eV_at_250_C": {"r²SCAN+rVV10": 1.31, "optB88-vdW": 1.35}, "log10_rate_constant_per_second": {"r²SCAN+rVV10": [8.3, 11.3, "at once"], "rev-vdW-DF2": ["at once", "at once", "at once"], "optB88-vdW": [7.8, 10.9, 13.0]}}, "log10_share_of_sites_taken_if_it_did_not_react": {"r²SCAN+rVV10": [-4.2, -7.3, -9.3], "rev-vdW-DF2": [-9.5, -11.5, -12.9], "optB88-vdW": [-3.7, -6.9, -9.0], "spread": [5.8, 4.6, 3.9]}}, "reactions": [{"equation": "Hf(OiPr)₄ → Hf(OiPr)₃* + OiPr*"}]}}, "run_times": ["annealing of the layer with the learned potential PET-MAD and D3(BJ), 2 runs (126 to 140 atoms): 385 to 416 s each on 16 vCPUs (AMD EPYC).", "search for the precursor's poses on the layer with the learned potential PET-MAD and D3(BJ), 2 runs (171 to 185 atoms): 974 to 1,074 s each on 16 vCPUs (AMD EPYC).", "search for the precursor's reaction in the layer with the learned potential PET-MAD and D3(BJ), 4 runs (171 to 185 atoms): 2,630 to 5,923 s each on 16 vCPUs (AMD EPYC, Intel Xeon).", "r²SCAN+rVV10 relaxation of a molecule in the DFT code, with the learned potential PET-MAD choosing the steps (45 atoms): 133 s on 16 vCPUs (AMD EPYC).", "r²SCAN+rVV10 single point of a molecule in the DFT code, with a search for lower electronic states (45 atoms): 87 s on 16 vCPUs (AMD EPYC).", "r²SCAN+rVV10 relaxation, with the learned potential PET-MAD choosing the steps, 17 runs (126 to 185 atoms): 63 to 6,956 s each on 16 vCPUs (AMD EPYC, Intel Xeon).", "anneals by molecular dynamics, and relaxations with a learned potential, and not DFT, 10 runs (171 to 185 atoms): 70 to 191 s each on one shared H100.", "r²SCAN+rVV10 single point, with a search for lower electronic states, 11 runs (126 to 185 atoms): 1,019 to 2,537 s each on 16 vCPUs (AMD EPYC, Intel Xeon).", "r²SCAN+rVV10 search for a saddle in the DFT code, with the learned potential PET-MAD choosing the steps, 7 runs (171 to 185 atoms): 574 to 3,003 s each on 16 vCPUs (AMD EPYC, Intel Xeon).", "a run of the DFT code that needed more memory (185 atoms): 2,483 s on 16 vCPUs (Intel Xeon).", "r²SCAN+rVV10 single point, with a search for lower electronic states (185 atoms): 1,557 s on 32 vCPUs (Intel Xeon).", "rev-vdW-DF2 single point, with a search for lower electronic states, 12 runs (126 to 185 atoms): 496 to 3,593 s each on 16 vCPUs (AMD EPYC, Intel Xeon).", "optB88-vdW single point, with a search for lower electronic states, 12 runs (126 to 185 atoms): 497 to 2,547 s each on 16 vCPUs (AMD EPYC, Intel Xeon).", "rev-vdW-DF2 single point of a molecule in the DFT code, with a search for lower electronic states (45 atoms): 51 s on 16 vCPUs (AMD EPYC).", "optB88-vdW single point of a molecule in the DFT code, with a search for lower electronic states (45 atoms): 54 s on 16 vCPUs (AMD EPYC)."]}